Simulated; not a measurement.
{"fragment": "H", "formula": "H", "covered_by": "Si*, 24 in the cell, or 15.2 a nm²", "face": "MnP-type RhSi(011)", "about": "Part of a network of reactions for the thermal atomic layer deposition of RhSi on itself. The slab was cut from the crystal at rev-vdW-DF2's lattice (a = 5.570, b = 3.107, c = 6.393 Å), and is 7.0 Å thick, with its lowest 50% of atoms held and Si outermost. In rev-vdW-DF2 it had the lowest surface energy of 38 endings of 9 low-index faces that aren't polar, each in its smallest cell, at chemical potentials midway between those of the film's equilibria with its two neighbouring solids. In rev-vdW-DF2's tests of this slab with Cl, CO and an adatom, a finer k-mesh than the energies' moved an energy of adsorption by up to 0.02 eV (1.2%), and more held layers by 0.05 eV (3.8%), where the percentages are of those energies' mean size. The film is taken to be this form of the crystal, though it may grow in another, or be amorphous.", "method": "Plane-wave PAW DFT in our DFT code. rev-vdW-DF2 made the structures and vibrations, from starts that learned potentials proposed, and r²SCAN+rVV10, optB88-vdW and RPBE are single points on those structures. optB88-vdW is close kin to rev-vdW-DF2, so their agreement shows little. RPBE has no dispersion, so it binds large fragments too weakly, to the slab and to each other. A star marks what is adsorbed. Energies are electronic, with no zero-point energy unless they say so. PET-MAD ran with D3 dispersion. The slab is Rh48Si48, with its lowest 48 atoms held, in a cell of 1.58 nm² by 25 Å, with a dipole correction. Its k-mesh is 2×2 shifted for structures and 2×2 shifted for energies, which are extrapolated from a Gaussian smearing of 0.2 eV. Each energy had a search for lower electronic states. rev-vdW-DF2's also tested for a magnet, and the other methods have spin only where it found one. In a bond or a structure the slab's atoms are marked (s) and the layer's (l), and z is from the slab's highest atom under the layer alone. Atoms count as bonded within 1.22 times the sum of their covalent radii plus 0.1 Å, and hollows of different stacking aren't told apart. Wavenumbers are with the slab held still, so by the reduced mass the stretch of a bond to one of its atoms is too low, by up to about half where that atom is much the lighter. The layer is held still too, so the stretch of a heavy atom's bond to one of its light atoms can be several times too low. The layer serves as the surface. Its atoms stay near their places in the lowest arrangement found in which all touch the slab, and none of the slab's moves by over about 1.8 Å. Each energy is taken against that layer alone. Whatever the equation names is added to the whole layer. Whether such a layer would form, or last at a process's temperature, isn't tested here.", "the_layer_alone_in_rev-vdW-DF2": {"copies_by_their_bonds": {"Si to 2 Rh and 1 Si": 8, "Si to 1 Si": 7, "Si to 1 Rh and 1 Si": 5, "Si to 1 Rh and 2 Si": 4}, "contacts_of_bonding_length_between_copies": {"Si–Si": 34}}, "known_errors": ["Against 9 binding energies of H, O and small molecules on Ru, Rh and Ir, derived from measurements, the mean absolute error was 0.33 eV (29% of the mean size) in rev-vdW-DF2, 0.49 (43%) in r²SCAN+rVV10, 0.33 (29%) in optB88-vdW and 0.29 (25%) in RPBE. In rev-vdW-DF2, all of them were too strong. RPBE's error is mostly that of NH₃ and two alkanes, which it binds too weakly or not at all. In rev-vdW-DF2, 7 differences between them of over 0.2 eV (0.61 on average) were 25% off, and 100% had the right sign. So rev-vdW-DF2 missed our pass mark (0.2 eV and 25%, with differences under 50% off and 85% right in sign). Trends between faces are barely tested. No measured case had a halogen, a precursor or a large ligand, or was on Mo or a compound.", "That check is of clean faces. Among spectators only two values were checked, water's binding among O on Ru and CO's barrier to burning among O on Rh (with 0.44 of a layer, against the measured 0.5), and the mean absolute error was 0.18 eV (20% of the mean size) in rev-vdW-DF2, 0.33 (37%) in r²SCAN+rVV10, 0.18 (21%) in optB88-vdW and 0.27 (30%) in RPBE. These are too few for a pass.", "A lower arrangement may exist. A fragment that is no step's reactant has seldom had such a start.", "Of 161 random states and tops on covered faces, a search twice as long from another seed found one lower by over 0.1 eV for 29 (18%), by 1.12 eV at most, and only a higher one for 25. It found one for 1 of the 2 that had none.", "In 14 random cases with no spin in the narrower cells, VASP's r²SCAN+rVV10 gave the saddles' heights over their two ends within 0.008 eV of this program's on average (1.0% of their mean size), and 0.04 eV at worst."], "search": "The learned potential PET-MAD relaxed 32 starts. Another learned potential relaxed the lowest again, with more starts. DFT relaxed 5 of the proposed structures.", "reaction": "0.5 H2(g) → H*", "its_energy_eV": {"covered": {"rev-vdW-DF2": -0.47, "r²SCAN+rVV10": -0.57, "optB88-vdW": -0.45, "RPBE": -0.43, "range": "0.14 eV, 29% of their mean size (0.12 eV without RPBE)", "signs": "agree"}, "clean": {"rev-vdW-DF2": -0.29, "r²SCAN+rVV10": -0.37, "optB88-vdW": -0.31, "RPBE": -0.22}}, "rise_from_the_clean_face_eV": {"rev-vdW-DF2": -0.19, "r²SCAN+rVV10": -0.2, "optB88-vdW": -0.14, "RPBE": -0.21, "range": "0.07 eV, 38% of their mean size (0.06 eV without RPBE)", "signs": "agree"}, "in_rev-vdW-DF2": {"bonded": "H to 1 Si", "bonded_on_the_clean_face": "H to 1 Si", "bonds_to_the_slab_Å": {"H1–Si(l)": [1.5]}, "bader_charge_e": -0.62, "work_function_eV": {"the_layer_alone": 4.76, "with_it": 4.77}, "wavenumbers_cm-1": "486 550 2033", "structure_Å": "H1 0.00 0.00 3.64; Si(l) 0.30 -0.07 2.16"}, "run_times": ["a search for a fragment's layers with the learned potential PET-MAD (132 atoms): 6,828 s on 16 vCPUs (AMD EPYC).", "anneals by molecular dynamics, and relaxations with a learned potential, and not DFT (120 atoms): 67 s on one shared H100.", "relaxations with a learned potential, and not DFT, 2 runs (120 to 121 atoms): 1 to 4 s each on one shared H100.", "rev-vdW-DF2 relaxation of a slab in our DFT code, 10 runs (120 to 121 atoms): 78 to 279 s each on 16 vCPUs (AMD EPYC, Intel Xeon).", "rev-vdW-DF2 single point on a slab in our DFT code, with a search for lower electronic states, 4 runs (120 to 121 atoms): 62 to 357 s each on 16 vCPUs (AMD EPYC, Intel Xeon).", "a search for a fragment's poses with the learned potential PET-MAD (121 atoms): 127 s on 16 vCPUs (Intel Xeon).", "r²SCAN+rVV10 single point on a slab in our DFT code, with a search for lower electronic states, 2 runs (120 to 121 atoms): 136 to 268 s each on 16 vCPUs (AMD EPYC, Intel Xeon).", "optB88-vdW single point on a slab in our DFT code, with a search for lower electronic states, 2 runs (120 to 121 atoms): 39 to 80 s each on 16 vCPUs (AMD EPYC, Intel Xeon).", "RPBE single point on a slab in our DFT code, with a search for lower electronic states, 2 runs (120 to 121 atoms): 26 to 42 s each on 16 vCPUs (AMD EPYC, Intel Xeon).", "rev-vdW-DF2 force constants of an adsorbate by finite differences in our DFT code (121 atoms): 182 s on 16 vCPUs (Intel Xeon)."]}